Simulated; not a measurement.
{"property": "core-level binding energies and their shifts (XPS)", "surface": "bare α-Al₂O₃(0001)", "species": "What this step leaves on the surface.", "step": "Dissociative adsorption, on bare α-Al₂O₃(0001): MoF₆ dissociates at its bond to F", "equation": "MoF₆ → MoF₅* + F*", "notation": "A star marks what is bound to the surface.", "molecules": ["MoF₆, molybdenum hexafluoride"], "structure_from": "r²SCAN+rVV10 in our DFT code relaxed it, after a search with a learned potential. In that functional the step's energy is -3.82 eV, where a negative one is downhill. That doesn't show that the step occurs, and the product may have lower forms.", "series": ["Core levels after a step on several surfaces: MoF₆ dissociates at its bond to F, changing the surface", "Core levels after a step on bare α-Al₂O₃(0001): MF₆ dissociates at its bond to F, changing the central atom M"], "slab": "The slab was cut from the bulk crystal, with 4 Al–O₃–Al layers, of which the lowest is held. Its back is bare and relaxed. Here its cell has 56 Al, 84 O, Mo and 6 F in all, on 1.37 nm², which makes 0.73 of the added species per nm².", "definition": "A binding energy is the energy that takes one electron out of that atom's core shell, with the other electrons relaxed and the nuclei held, as in the main line of an X-ray photoelectron spectrum (XPS). It counts from the clean face's vacuum level, with the substrate's own lines held where they are on the clean face, as spectra are aligned in practice. A measured spectrum counts from the sample's Fermi level, and so lies several eV lower, so it's the distances between the lines here, the substrate's included, that compare with one. A shift is this line less the other, so that a positive one is a higher binding energy. Its initial-state part is the change in the depth of the shell's Kohn–Sham level without a hole, and its final-state part is the rest, which is negative where the hole is better screened. Satellites, multiplets and vibrations are left out.", "method": "Plane-wave PAW DFT in VASP 6.6.1, in r²SCAN, HSE06 and PBEsol, all on that one structure, with a cutoff of 450 eV, real-space projectors, Gaussian smearing of 0.05 eV, the Γ point, and the Coulomb kernel cut off across the vacuum. The PAW files are Al_GW, O, Mo_sv and F. Each energy is the difference of two self-consistent total energies, with and without the hole (ΔSCF). The hole is spherical and has no spin, and the rest of the core is frozen. The runs have no spin. The electron leaves the slab. Our own classical correction turns the thin slab, with a hole in every cell, into a thick solid with one hole. It treats the hole as a charge in a layered dielectric (after Komsa and Pasquarello, Phys. Rev. Lett. 110, 095505, 2013), whose permittivity is the slab's own answer to a field in r²SCAN. With a hole the bands' fillings are held, with few or no empty bands, so VASP's warnings of too few bands and of their order are expected. The energy is minimised until a step gains under 3 meV, or for at most 16 steps (twice, if those still gain over 30), in PBEsol from the ground state's orbitals, and then in each other functional from the last one's. That aims at the state which grows out of the ground state, though where the hole pulls an empty level down, electrons can drift into it. Charges are Bader's, from critic2, and count the hole's own. They're only a rough guide to a shift, since a hole makes its atom's basin swell, and the border between two atoms of one element moves easily. So a species' gain of Bader electrons overstates what the hole draws from the slab, most of all where its atom is bonded to the surface. A bond here is a distance within about 0.4 Å of the sum of two covalent radii.", "scale": "", "known_errors": "Our lab check was on OH, water and small molecules on oxides, half of them on TiO₂. r²SCAN missed 14 measured shifts between two lines of one element in one sample by 0.30 eV on average, or 11% of their mean size (HSE06 by 0.31 eV and PBEsol by 0.29 eV), and by 1.1 at most, and had the right sign in 14 of the 14 of 0.2 eV or more. It missed 4 distances between lines of unlike elements by 0.34 eV on average, or 0.16% (HSE06 by 0.26 eV and PBEsol by 0.53 eV), and by 0.5 at most. That met our own marks. It had no case like this one, with such a species on this sort of substrate, so these values' errors may be larger. A transition metal's own line in a compound is less sure: r²SCAN missed 6 measured shifts of Ti, Cr, Fe and Co between gases by 0.45 eV on average, or 18% (HSE06 by 0.30 eV). The scale of Mo and Al is set in a metallic crystal, and carries over to other materials less well. On such scales r²SCAN's binding energies of gases were off from measurements by -0.1 to +0.1 eV for Sn, -1.2 to -0.3 eV for Ti, -1.1 to -0.3 eV for Cr, +0.3 to +0.4 eV for Fe and +0.2 to +0.9 eV for Co (at most 0.3%), and no other element was tested. A distance between such a line and another element's has that error too, and shifts between like compounds should be surer. On the molecules by which we chose the PAW files, r²SCAN's shifts differed on average from those of all-electron PySCF, whose whole core relaxes, by 0.17 eV for Mo (3%; 4 molecules; 0.04 eV in the final-state part alone), 0.03 eV for F (3%; 8 molecules; 0.01 eV in the final-state part alone), 0.15 eV for Al (6%; 6 molecules; 0.09 eV in the final-state part alone) and 0.03 eV for O (2%; 8 molecules; 0.05 eV in the final-state part alone). In tests on a few insulators and semiconductors, a line moved by 0.03 eV on average and 0.16 at most with the holes twice as far apart, at the same coverage (21 holes, in PBEsol); by 0.03 eV on average and 0.10 at most with a thicker slab (9 holes, in PBEsol); by 0.01 eV on average and 0.08 at most with a finer k-mesh (15 holes, in PBEsol); by 0.03 eV on average and 0.13 at most with a cutoff of 600 eV and exact projectors (9 holes, in r²SCAN). Between our thin slabs of one compound, the distance of the substrate's own lines from each other varies by up to about 0.4 eV (0.7 in SrTiO₃). No shift of a surface species from a free molecule was checked against measurements, and such a one also has the error of the face's vacuum level. The lines are for this coverage, and include the field of the species in the other cells. In three PBEsol tests outside metals, a quarter of the coverage moved a line by 0.14 to 0.37 eV, or 14 to 27% of the species' change to the vacuum level. A line also depends on its structure: bonds 0.02 Å shorter moved one molecule's Hf 4f by 0.22 eV.", "doubts_on_the_structure": ["Each line's atom is described by its bonds in the structure that was used."], "substrate": {"about": "Its own lines are of a hole on one atom near the clean slab's middle, which is only 3 Å under its outermost atoms, moved by their initial-state shifts to the mean of that element's atoms there.", "binding_energy_eV": {"Al 2p3/2": {"r²SCAN": 78.69, "HSE06": 78.57, "PBEsol": 78.47}, "O 1s": {"r²SCAN": 535.34, "HSE06": 535.24, "PBEsol": 535.46}}, "electronic_permittivity_in_the_slab's_middle_in_r²SCAN": 3.2, "change_of_the_vacuum_level_from_the_clean_face's_in_r²SCAN_eV": 1.04}, "lines": [{"line": "Mo 3d5/2", "atom": "Mo1", "which_is": "Mo in F5Mo, bonded to 5 F, and to 3 O of the surface", "atoms_like_it_with_itself": 1, "bond_lengths_ang": {"F": [1.84, 1.86, 2.04, 2.14, 2.19], "surface O": [1.81, 2.04, 2.29]}, "height_over_the_clean_face's_outermost_heavy_atom_ang": 1.3, "binding_energy_eV": {"r²SCAN": null, "HSE06": null, "PBEsol": null}}, {"line": "F 1s", "atom": "F2", "which_is": "F in F5Mo, bonded to Mo, and to Al of the surface", "atoms_like_it_with_itself": 3, "bond_lengths_ang": {"Mo": [2.19], "surface Al": [1.76]}, "height_over_the_clean_face's_outermost_heavy_atom_ang": 1.8, "doubt": "Its energy was slow to settle, probably as electrons drifted into a level that the hole pulls down. So every functional's value may include some or all of that transfer, and a measured line may be split, or lie higher. ", "binding_energy_eV": {"r²SCAN": 690.89, "HSE06": 690.94, "PBEsol": 690.86}, "shifts": [{"from": "free MoF6's F bonded to Mo", "eV": {"r²SCAN": -2.26, "HSE06": -2.27, "PBEsol": -2.24}, "initial-state_part_in_r²SCAN_eV": -1.63, "final-state_part_in_r²SCAN_eV": -0.63}], "in_r²SCAN": {"bader_charge_without_and_with_the_hole_e": [-0.77, -0.02], "species'_gain_of_bader_electrons_with_the_hole": 0.3, "range_of_the_like_atoms'_initial-state_shifts_from_this_one_eV": [-0.26, 0.21], "correction_for_the_hole's_images_already_included_eV": 2.3}}, {"line": "F 1s", "atom": "F3", "which_is": "F, bonded to Al of the surface", "atoms_like_it_with_itself": 1, "bond_lengths_ang": {"surface Al": [1.67]}, "height_over_the_clean_face's_outermost_heavy_atom_ang": 2.3, "binding_energy_eV": {"r²SCAN": 689.01, "HSE06": 688.93, "PBEsol": 689.04}, "shifts": [{"from": "free MoF6's F bonded to Mo", "eV": {"r²SCAN": -4.14, "HSE06": -4.28, "PBEsol": -4.05}, "initial-state_part_in_r²SCAN_eV": -4.45, "final-state_part_in_r²SCAN_eV": 0.31}], "in_r²SCAN": {"bader_charge_without_and_with_the_hole_e": [-0.85, 0.01], "species'_gain_of_bader_electrons_with_the_hole": 0.17, "correction_for_the_hole's_images_already_included_eV": 2.43}}, {"line": "F 1s", "atom": "F4", "which_is": "F in F5Mo, bonded to Mo", "atoms_like_it_with_itself": 2, "bond_lengths_ang": {"Mo": [1.84]}, "height_over_the_clean_face's_outermost_heavy_atom_ang": 3.1, "rerun": "So r²SCAN and HSE06 were run again from r²SCAN's own ground state, which stops sooner, with less of that transfer, and those are the values here. Where a transfer is real, the first value may be the better one. PBEsol's correction for the images takes the new dipole too. At first r²SCAN gave 689.50 eV.", "doubt": "Its energy was slow to settle, probably as electrons drifted into a level that the hole pulls down. So every functional's value may include some or all of that transfer, and a measured line may be split, or lie higher. ", "binding_energy_eV": {"r²SCAN": 689.64, "HSE06": 689.77, "PBEsol": 689.63}, "shifts": [{"from": "free MoF6's F bonded to Mo", "eV": {"r²SCAN": -3.5, "HSE06": -3.44, "PBEsol": -3.47}, "initial-state_part_in_r²SCAN_eV": -1.77, "final-state_part_in_r²SCAN_eV": -1.73}], "in_r²SCAN": {"bader_charge_without_and_with_the_hole_e": [-0.51, 0.06], "species'_gain_of_bader_electrons_with_the_hole": 0.54, "range_of_the_like_atoms'_initial-state_shifts_from_this_one_eV": [0.0, 0.11], "correction_for_the_hole's_images_already_included_eV": 2.36}}, {"line": "Al 2p3/2", "atom": "Al5", "which_is": "surface Al bonded to 2 O, and to 2 F of the species", "atoms_like_it_with_itself": 1, "bond_lengths_ang": {"O": [1.75, 1.76], "species F": [1.67, 1.89]}, "height_over_the_clean_face's_outermost_heavy_atom_ang": 0.9, "binding_energy_eV": {"r²SCAN": 78.85, "HSE06": 78.84, "PBEsol": 78.68}, "shifts": [{"from": "the substrate's own line", "eV": {"r²SCAN": 0.16, "HSE06": 0.27, "PBEsol": 0.2}, "initial-state_part_in_r²SCAN_eV": -0.44, "final-state_part_in_r²SCAN_eV": 0.6}], "in_r²SCAN": {"bader_charge_without_and_with_the_hole_e": [2.51, 3.02], "correction_for_the_hole's_images_already_included_eV": 2.25}}, {"line": "O 1s", "atom": "O6", "which_is": "surface O bonded to 3 Al, and to Mo of the species", "atoms_like_it_with_itself": 1, "bond_lengths_ang": {"Al": [1.81, 1.88, 2.01], "species Mo": [2.29]}, "height_over_the_clean_face's_outermost_heavy_atom_ang": -0.1, "doubt": "Its energy was slow to settle, probably as electrons drifted into a level that the hole pulls down. So every functional's value may include some or all of that transfer, and a measured line may be split, or lie higher. ", "binding_energy_eV": {"r²SCAN": 536.07, "HSE06": 536.13, "PBEsol": 536.17}, "shifts": [{"from": "the substrate's own line", "eV": {"r²SCAN": 0.74, "HSE06": 0.89, "PBEsol": 0.7}, "initial-state_part_in_r²SCAN_eV": 1.12, "final-state_part_in_r²SCAN_eV": -0.38}], "in_r²SCAN": {"bader_charge_without_and_with_the_hole_e": [-1.5, -0.92], "correction_for_the_hole's_images_already_included_eV": 2.16}}, {"line": "O 1s", "atom": "O7", "which_is": "surface O bonded to 3 Al, and to Mo of the species", "atoms_like_it_with_itself": 1, "bond_lengths_ang": {"Al": [1.83, 1.89, 1.99], "species Mo": [2.04]}, "height_over_the_clean_face's_outermost_heavy_atom_ang": -0.2, "doubt": "Its energy was slow to settle, probably as electrons drifted into a level that the hole pulls down. So every functional's value may include some or all of that transfer, and a measured line may be split, or lie higher. ", "binding_energy_eV": {"r²SCAN": 536.76, "HSE06": 536.87, "PBEsol": 536.83}, "shifts": [{"from": "the substrate's own line", "eV": {"r²SCAN": 1.42, "HSE06": 1.64, "PBEsol": 1.36}, "initial-state_part_in_r²SCAN_eV": 1.79, "final-state_part_in_r²SCAN_eV": -0.37}], "in_r²SCAN": {"bader_charge_without_and_with_the_hole_e": [-1.43, -0.9], "correction_for_the_hole's_images_already_included_eV": 2.17}}, {"line": "O 1s", "atom": "O8", "which_is": "surface O bonded to 2 Al, and to Mo of the species", "atoms_like_it_with_itself": 1, "bond_lengths_ang": {"Al": [1.94, 2.06], "species Mo": [1.81]}, "height_over_the_clean_face's_outermost_heavy_atom_ang": -0.1, "doubt": "Its energy was slow to settle, probably as electrons drifted into a level that the hole pulls down. So every functional's value may include some or all of that transfer, and a measured line may be split, or lie higher. ", "binding_energy_eV": {"r²SCAN": 536.31, "HSE06": 536.58, "PBEsol": 536.43}, "shifts": [{"from": "the substrate's own line", "eV": {"r²SCAN": 0.97, "HSE06": 1.35, "PBEsol": 0.97}, "initial-state_part_in_r²SCAN_eV": 2.26, "final-state_part_in_r²SCAN_eV": -1.29}], "in_r²SCAN": {"bader_charge_without_and_with_the_hole_e": [-1.12, -0.77], "correction_for_the_hole's_images_already_included_eV": 2.12}}, {"line": "Al 2p3/2", "atom": "Al9", "which_is": "surface Al bonded to 3 O, and to F of the species", "atoms_like_it_with_itself": 2, "bond_lengths_ang": {"O": [1.71, 1.71, 1.81], "species F": [1.76]}, "height_over_the_clean_face's_outermost_heavy_atom_ang": 0.3, "binding_energy_eV": {"r²SCAN": 79.12, "HSE06": 79.12, "PBEsol": 78.97}, "shifts": [{"from": "the substrate's own line", "eV": {"r²SCAN": 0.43, "HSE06": 0.55, "PBEsol": 0.49}, "initial-state_part_in_r²SCAN_eV": 0.03, "final-state_part_in_r²SCAN_eV": 0.4}], "in_r²SCAN": {"bader_charge_without_and_with_the_hole_e": [2.49, 2.98], "range_of_the_like_atoms'_initial-state_shifts_from_this_one_eV": [0.0, 0.23], "correction_for_the_hole's_images_already_included_eV": 2.18}}], "agreement_of_the_functionals": {"shifts_whose_sign_they_agree_on": 8, "shifts_whose_sign_they_disagree_on": 0, "their_mean_span": "0.17 eV, or 10% of the shifts' mean size"}, "clean_face's_top_atoms'_binding_energies_in_r²SCAN_eV": ["Al bonded to 3 O, 0.0 Å deep: 79.04", "O bonded to 3 Al, 0.1 Å deep: 535.48", "Al bonded to 6 O, 1.0 Å deep: 78.19", "Al bonded to 6 O, 1.3 Å deep: 78.65"], "structure": {"about": "In Å, with z along the outward normal. The atoms with lines are numbered, and the rest of the species and the slab's nearest atoms follow.", "cell_ang": [[12.576, 0.0, 0.0], [-6.288, 10.891, 0.0], [0.0, 0.0, 20.0]], "atoms": ["Mo1 0.00 0.00 0.00", "F2 -1.48 1.53 0.52", "F3 -0.60 -4.11 0.98", "F4 -0.14 0.21 1.82", "Al5 -0.74 -3.22 -0.42", "O6 -0.17 1.76 -1.45", "O7 1.35 -0.11 -1.53", "O8 -1.06 -0.44 -1.40", "Al9 -1.80 2.39 -0.99", "F -1.08 -1.64 0.56", "F 1.74 1.13 0.52", "F 1.24 -1.28 0.53", "O -2.05 4.02 -1.44", "O -3.06 1.38 -1.56", "O -2.15 -3.34 -1.45", "O 0.60 -2.84 -1.50", "Al 2.71 0.97 -0.96", "Al 0.93 2.97 -2.37", "Al 1.73 -1.77 -2.34", "Al -2.72 -0.16 -2.37", "Al 0.03 0.41 -2.93", "O -0.30 -5.20 -1.47", "O 0.39 -1.22 -3.64", "O 2.45 2.53 -1.57", "O 1.20 1.53 -3.69", "O 2.87 -0.73 -3.59", "O -1.58 0.80 -3.66", "O -0.49 3.40 -3.58", "Al -1.82 -4.82 -2.40", "O 3.26 -2.12 -1.46", "O 0.51 4.46 -1.45", "O -2.38 -1.58 -3.57", "O -3.78 -1.25 -1.44", "O 4.21 0.32 -1.44", "Al 0.89 -4.30 -2.66", "Al -3.57 4.49 -2.31"]}, "run_times": ["the ground state of a slab in VASP, in PBEsol and then r²SCAN and then HSE06, with its answer to a field (147 atoms): 1,251 s on 16 vCPUs (AMD EPYC).", "a core hole of a slab in VASP, in PBEsol and then r²SCAN and then HSE06, 9 runs (147 atoms): 1,027 to 2,027 s each on 16 vCPUs (AMD EPYC, Intel Xeon).", "a core hole of a slab in VASP, in r²SCAN and then HSE06 (147 atoms): 2,838 s on 16 vCPUs (Intel Xeon)."]}